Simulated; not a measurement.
{"formula": "Hf2NiAl8", "space_group": "P4/mmm", "property": "surface energy and work function", "of": {"face": "(1 1 3)", "termination": "2 Al, with HfAl at 0.14 Å beneath it as cut"}, "method": {"name": "r²SCAN on a slab", "program": "dft", "known_error": "In our r²SCAN tests, work functions were 0.2 eV too low on average and up to 0.7 (37 faces of 16 crystals), and five elements' mean surface energies within 21% of measurement; compounds' are untested."}, "notes": ["The slab has no spin, so any moment that Ni would take up at the face is left out.", "The surface stress is rough: in our test on one face of a metal, it went from 0.8 to 1.9 N/m with the mesh and the thickness.", "The cut breaks 20.1 Al–Al (2.64 to 2.90 Å), 15.1 Hf–Al (2.85 to 2.89 Å) and 5.0 Ni–Al (2.43 Å) bonds per nm², for the two new faces together.", "The slab is bare and stoichiometric. A learned potential (PET-OMat) chose its cut and starting positions, from which r²SCAN relaxed it. A reconstruction may have been missed, and no other thickness was tried.", "The values leave out spin–orbit coupling."], "values": {"surface_energy_J_per_m2": 1.22, "work_function_eV": 4.54, "tensile_surface_stress_averaged_over_directions_N_per_m": 3.0, "outer_atoms_move_out_from_slab_middle_A": {"Al": 0.12}}, "structure": {"cell": {"a": 4.08, "c": 10.712}, "sites": [["Hf", "2g", 0, 0, 0.3144], ["Ni", "1a", 0, 0, 0], ["Al", "2e", 0, 0.5, 0.5], ["Al", "2h", 0.5, 0.5, 0.3075], ["Al", "4i", 0, 0.5, 0.1231]], "relaxed_in": "r²SCAN", "starting_structure": "a calculated one from the Alexandria database", "slab": {"atoms": 55, "thickness_A": 11.2, "surface_cell": {"a": 5.77, "b": 14.07, "gamma": 78.2}}}, "ground_state": {"method": "r²SCAN", "program": "dft", "energy_above_hull_meV_per_atom": 26, "magnetic_order": "none"}, "run_times": {"this_property": ["The learned potential PET-OMat, first guess at the structure, which DFT may not use (11 atoms): 9 s on 4 vCPUs (AMD EPYC).", "The learned potential PET-OMat, screening and relaxations of candidate slabs, 3 runs (at most 112 atoms): from 24 s (1 face) to 3.8 min (13 faces) on 16 vCPUs, summing to 4.8 min.", "r²SCAN relaxation in a fixed cell, 3 runs (cell with vacuum): from 14 s (22 atoms, 49 k-points, 4 steps) to 2.8 min (55 atoms, 21 k-points, 6 steps) on 16 vCPUs, summing to 3.8 min.", "r²SCAN single point, 6 runs: from 14 s (22 atoms, 100 k-points, cell with vacuum) to 86 s (55 atoms, 40 k-points, cell with vacuum) on 16 vCPUs, summing to 3.7 min.", "Together these used 3.3 vCPU-hours.", "These runs were for 3 cuts of its faces together."]}}